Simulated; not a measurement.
{"formula": "Cs2AgVS4", "space_group": "Fddd", "property": "the gap and the moments in a hybrid functional", "method": {"name": "a hybrid functional, starting from the crystal as relaxed in r²SCAN+rVV10", "program": "dft", "settings": {"hybrid": "r2SCAN0"}, "run_in": "r²SCAN0", "as_run": ["The DFT code calculated the crystal as relaxed in r²SCAN+rVV10, with no atom moved, in r²SCAN0, which has 25% exact exchange at every range, with the rest of exchange and correlation from r²SCAN."], "in_general": "Bands and any moments are made self-consistent in the hybrid from the ground state's magnetic order, with atoms held and without spin–orbit coupling. The less a crystal screens, the more exact exchange it needs. In our tests against 125 nonmagnetic solids' measured gaps, HSE06 was mostly nearer where PBE0 gave under 5 eV, which averaged 0.5 too wide. PBE0 was nearer above. Beyond 6.5 eV both fell short. The DFT code gives the levels and the moments, and our own scripts find the band edges among them."}, "notes": ["The DFT code calculated the crystal as relaxed in r²SCAN+rVV10, with no atom moved, in r²SCAN0, which has 25% exact exchange at every range, with the rest of exchange and correlation from r²SCAN."], "values": {"band_gap_by_r²SCAN0_in_eV": 3.31}, "structure": {"origin_choice": 2, "cell": {"a": 5.812, "b": 13.916, "c": 23.981}, "sites": [["Cs", "16g", 0.125, 0.125, 0.4448], ["Ag", "8a", 0.125, 0.125, 0.125], ["V", "8b", 0.125, 0.125, 0.625], ["S", "32h", 0.0799, 0.2823, 0.9283]], "relaxed_in": "r²SCAN+rVV10", "starting_structure": "a measured one from the Crystallography Open Database"}, "notes_on_the_results": {"notes": ["Band gap (r²SCAN0): 3.31 eV, indirect, from a point near k = (0.52, 0, 0.05) to Γ. The least direct gap is 3.49 eV, at a point near k = (0.52, 0, 0.05). r²SCAN+rVV10's own gap is 1.61 eV, and its least direct gap is 1.79 eV. Here k is in the reciprocal axes of the conventional cell."]}, "run_times": {"this_calculation": ["r²SCAN0 single point with band energies (16 atoms, 24 k-points, bands at 1 k-point): 38 s on 16 vCPUs (AMD EPYC)."]}}